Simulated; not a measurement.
{"formula": "BaSnF4", "space_group": "R-3m", "property": "Bader charges", "method": {"name": "r²SCAN, with Bader's analysis of the density", "program": "our DFT code", "known_error": "In our tests on over 100 crystals, our DFT code's and VASP's mean charges of an element differed by 0.01 e in the median, and by about 0.3 e at most, in perchlorates, where our DFT code's match a calculation with all the electrons."}, "notes": ["A Bader charge is not an oxidation state: in a salt it's usually smaller, and in an alloy it also counts how the atoms share the space.", "Our own script averages the atoms' charges, and gives any maximum of the density on a bond between two like atoms of a non-metal or metalloid to those atoms.", "The values leave out spin–orbit coupling.", "The remaining notes are on the crystal's structure and ground state.", "The gap of a halide in r²SCAN is typically 25 to 35% too narrow, by our tests."], "caution": "The crystal's structure or ground state is in some doubt; see the notes after the results.", "values": {"mean_charges_e": {"Ba": 1.72, "Sn": 1.66, "F": -0.84}, "mean_basin_volumes_Å3": {"Ba": 23.7, "Sn": 19.9, "F": 15.7}}, "structure": {"cell": {"a": 4.273, "c": 20.582}, "sites": [["Ba", "3a", 0, 0, 0], ["Sn", "3b", 0, 0, 0.5], ["F", "6c", 0, 0, 0.1303], ["F", "6c", 0, 0, 0.3794]], "relaxed_in": "r²SCAN", "starting_structure": "a calculated one from the Materials Project"}, "ground_state": {"method": "r²SCAN", "program": "our DFT code", "energy_above_hull_meV_per_atom": 128, "magnetic_order": "none"}, "notes_on_the_results": {"notes": ["The remaining notes are on the crystal's structure and ground state.", "The crystal lies 128 meV per atom above another structure of this formula, one from the Materials Project in space group P4/nmm."]}, "run_times": {"this_property": ["Our DFT code, r²SCAN single point with Bader charges (6 atoms, 392 k-points): 12 s on 4 vCPUs (Intel Xeon)."]}}